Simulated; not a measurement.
{"formula": "C24H20Cd2Cl2N12O2", "space_group": "P-1", "property": "refractive index and optical absorption", "method": {"name": "r²SCAN+rVV10 by independent particles, moved to HSE06's gap, without excitons, local fields, phonons or spin–orbit coupling", "program": "dft", "known_error": "In our tests on 54 crystals with direct gaps over 1.2 eV, it missed the refractive index measured below the gap by 3% on average, while Abbe numbers were about a quarter too high, and absorption near the edge was often only half the measured."}, "notes": ["Local fields would lower the index and the absorption most for light polarised perpendicular to its chains.", "The onsets share the error of HSE06's gap. In our tests on 150 semiconductors to which it gave 1 to 4 eV, HSE06 missed the measured gap by 0.3 eV on average, and was up to about 1 eV too narrow in ionic ones.", "Coordinates of k are in the reciprocal axes of the conventional cell.", "The remaining notes are on the crystal's structure and ground state.", "r²SCAN makes azides too stable beside N₂. So an azide can seem stable though the real one would release energy by giving off N₂.", "The gap in r²SCAN+rVV10 is typically 20 to 30% too narrow, by our tests."], "structure": {"cell": {"a": 8.374, "b": 8.819, "c": 9.984, "alpha": 72.62, "beta": 87.12, "gamma": 82.94}, "sites": [["Cd", "2i", 0.1393, 0.3292, 0.0917], ["C", "2i", 0.0555, 0.9685, 0.8786], ["C", "2i", 0.1062, 0.731, 0.6359], ["C", "2i", 0.1021, 0.926, 0.7481], ["C", "2i", 0.1415, 0.0538, 0.9439], ["C", "2i", 0.1794, 0.0248, 0.6348], ["C", "2i", 0.1929, 0.8181, 0.5228], ["C", "2i", 0.2264, 0.9688, 0.521], ["C", "2i", 0.296, 0.1194, 0.8951], ["C", "2i", 0.4208, 0.0384, 0.8376], ["C", "2i", 0.4277, 0.7407, 0.1886], ["C", "2i", 0.4389, 0.8905, 0.2036], ["C", "2i", 0.4447, 0.3291, 0.8748], ["O", "2i", 0.3423, 0.4299, 0.5203], ["N", "2i", 0.0412, 0.6758, 0.2884], ["N", "2i", 0.0499, 0.6286, 0.1918], ["N", "2i", 0.0588, 0.5845, 0.0891], ["N", "2i", 0.061, 0.7839, 0.7455], ["N", "2i", 0.0817, 0.0824, 0.0614], ["N", "2i", 0.3109, 0.2597, 0.9177], ["H", "2i", 0.0725, 0.6155, 0.6378], ["H", "2i", 0.2008, 0.1436, 0.6342], ["H", "2i", 0.2273, 0.7669, 0.4384], ["H", "2i", 0.2877, 0.0451, 0.4328], ["H", "2i", 0.3337, 0.3954, 0.4374], ["H", "2i", 0.3225, 0.6788, 0.2238], ["H", "2i", 0.3391, 0.9539, 0.2453], ["H", "2i", 0.4117, 0.9211, 0.8272], ["H", "2i", 0.4533, 0.3967, 0.5466], ["H", "2i", 0.4504, 0.4442, 0.8919], ["Cl", "2i", 0.3752, 0.2988, 0.2481]], "relaxed_in": "r²SCAN+rVV10", "starting_structure": "a measured one from the Crystallography Open Database"}, "values": {"refractive_index_at_long_wavelengths": 1.85, "electronic_permittivity": 3.41, "refractive_index_at_589_nm": 1.94, "refractive_index_at_589_nm_by_polarisation": {"at 53° from a": 1.64, "at 39° from a": 1.99, "at 26° from c": 2.14}, "birefringence_at_long_wavelengths": 0.439, "birefringence_at_589_nm": 0.506, "abbe_number": 9.7, "onset_of_direct_absorption_at_1_per_μm_eV": 2.81, "onset_above_band_gap_eV": 0.0, "onset_of_direct_absorption_at_10_per_μm_eV": 3.47, "direct_absorption_at_589_nm_per_μm": 0, "efficiency_of_an_ideal_solar_cell_0.5_μm_thick_by_direct_absorption_percent": 6.8}, "ground_state": {"method": "r²SCAN+rVV10", "program": "dft", "energy_above_hull_meV_per_atom": 258, "magnetic_order": "none"}, "notes_on_the_results": {"notes": ["Every transition is moved up by 0.82 eV, which makes the least direct gap 2.81 eV, as in HSE06. That is also its band gap, to within 0.02 eV.", "The transition across r²SCAN+rVV10's least direct gap, at the zone-boundary point k = (0.5, 0, 0), is weak: its Kane energy 2|p|²/m is 0.17 eV, as a mean over polarisations. The first transition at that point whose mean Kane energy is 1 eV or more lies 1.89 eV higher.", "Some polarisation reaches 1 per μm at 2.81 eV, and at 3.01 eV all of them do, a spread of 0.20 eV. The first polarisation lies at 32° from b and the last at 43° from a, 80° apart.", "Up to 10 eV, the mean ε₂, smoothed by 0.1 eV, has peaks of 2.9 at 3.7 eV, 2.5 at 5.4 eV and 5.6 at 6.7 eV.", "Sunlight (AM1.5G) offers 3.1 mA/cm² above the band gap of 2.80 eV, of which a film 500 nm thick on a mirror, with no reflection at its front, absorbs 3.0. With only the radiative loss of a perfect absorber with that gap, a film's efficiency would be 6.8%.", "The remaining notes are on the crystal's structure and ground state.", "Its volume ends 7% smaller than in the measured structure from which it began. The calculation leaves out thermal and zero-point expansion."]}, "run_times": {"this_property": ["HSE06 single point with band energies (62 atoms, 18 k-points, bands at 8 k-points): 71 s on 32 vCPUs (AMD EPYC).", "r²SCAN+rVV10 single point with independent-particle optics (62 atoms, 32 k-points, 282 bands, k·p interpolation between the k-points): 69 s on 16 vCPUs (AMD EPYC).", "r²SCAN+rVV10 single point with independent-particle optics (62 atoms, 32 k-points, 1 k-point for the optics, 83 empty bands): 45 s on 16 vCPUs (AMD EPYC).", "Together these used 68 vCPU-minutes."]}}